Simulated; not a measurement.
{"formula": "Ba4Rh3Cu", "space_group": "Pmm2", "property": "a calculation that gave no result", "of": {"calculation": "magnetocrystalline anisotropy", "settings": {"functional": "r2SCAN", "self-consistent": false}}, "method": {"name": "magnetocrystalline anisotropy, for the crystal as relaxed in r²SCAN", "program": "dft"}, "caution": "The crystal's structure or ground state is in some doubt; see the notes after the results.", "structure": {"cell": {"a": 4.664, "b": 4.797, "c": 10.805}, "sites": [["Ba", "1a", 0, 0, 0], ["Ba", "1b", 0, 0.5, 0.4932], ["Ba", "1c", 0.5, 0, 0.292], ["Ba", "1d", 0.5, 0.5, 0.7809], ["Rh", "1a", 0, 0, 0.6749], ["Rh", "1b", 0, 0.5, 0.1724], ["Rh", "1c", 0.5, 0, 0.6005], ["Cu", "1d", 0.5, 0.5, 0.1005]], "relaxed_in": "r²SCAN", "starting_structure": "a calculated one from the Alexandria database"}, "ground_state": {"method": "r²SCAN", "program": "dft", "energy_above_hull_meV_per_atom": 29, "magnetic_order": "ferromagnetic", "kind_of_order_is_decided_in_this_method": false}, "notes_on_the_results": {"notes": ["The anisotropy is not settled, since the spins' response to spin–orbit coupling could not be solved.", "The remaining notes are on the crystal's structure and ground state.", "The magnetic order is undecided, since the lowest states are too close to rank with confidence. DFT often gives a metal weak moments that the real one lacks, so this one's may not be real."]}, "run_times": {"this_calculation": ["r²SCAN single point with force-theorem magnetic anisotropy, stopped by an error (8 atoms, 160 k-points, spin-polarised): 77 s on 16 vCPUs (AMD EPYC)."]}}